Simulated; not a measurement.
{"formula": "Pd2Pt3In", "space_group": "Fddd", "property": "relaxed structure and formation energy", "method": {"name": "r²SCAN", "program": "our DFT code", "known_error": "On alloys and other crystals with few anions or none in our tests, it missed measured formation enthalpies by 0.05 eV per atom and volumes by 1.5% on average. Its competing phases and elements may have used any of our builds. Put on one zero, their energies agreed within 0.13 meV per atom in nine of ten, but about one magnetic run in fifty ended in another state."}, "notes": ["A learned potential took the relaxation's first steps, and DFT finished it. No distortion of lower symmetry was looked for, except any that an order of spins or orbitals brings, so the crystal may be unstable against one.", "The values with spin–orbit coupling rest on a further run, with no atom moved. All the others leave it out. In our tests on six compounds, our DFT code and VASP differed by 0.01 eV per atom on average in the coupling's effect on the formation energy.", "The hull is built from a list of measured and predicted phases of these elements, in the same method. Most of those were relaxed by a learned potential and then loosely by DFT, which in a few left the potential's cell as it was.", "In our tests the cohesive energies of 22 transition metals missed by 0.4 eV per atom on average, and a compound carries its elements' errors in proportion.", "The states at the Fermi level are averaged over about 0.1 eV.", "A label such as Pt1 counts that element's sites, in the structure's order.", "The formation energy is relative to fcc Pd (ferromagnetic in r²SCAN, unlike the real metal; the moments lower that metal by about 10 meV per Pd atom), fcc Pt and tetragonal In.", "Our list of phases has no other structure of this formula, so none was compared."], "values": {"formation_energy_eV_per_atom": -0.342, "energy_above_hull_meV_per_atom": 0, "cohesive_energy_eV_per_atom": 4.95, "band_gap_eV": 0.0, "states_at_fermi_level_per_eV_per_atom": 0.71, "unenhanced_sommerfeld_coefficient_mJ_per_K2_per_mol_of_atoms": 1.67, "density_g_per_cm3": 16.05, "volume_Å3_per_atom": 15.74, "magnetic_order": "none", "formation_energy_with_spin_orbit_eV_per_atom": -0.329, "band_gap_with_spin_orbit_eV": 0.0, "states_at_fermi_level_with_spin_orbit_per_eV_per_atom": 0.69, "dimensions_of_bonding": 3, "is_polar": false, "nearest_neighbours_Å": {"Pt–Pt": 2.76, "Pd–In": 2.78}, "neighbours": {"Pd": "3 In (2 at 2.78 and 1 at 2.85 Å), 7 Pt at 2.78 to 2.85 Å and 2 Pd at 2.85 Å [cuboctahedron]", "Pt1": "6 Pt (2 at 2.76 and 4 at 2.83 Å), 4 Pd at 2.78 Å and 2 In at 2.85 Å [cuboctahedron]", "Pt2": "5 Pt (3 at 2.76 and 2 at 2.83 Å), 5 Pd (2 at 2.80, 1 at 2.82 and 2 at 2.85 Å) and 2 In at 2.83 Å [cuboctahedron]", "In": "6 Pd (4 at 2.78 and 2 at 2.85 Å) and 6 Pt (4 at 2.83 and 2 at 2.85 Å) [cuboctahedron]"}, "lowest_mixture_of_other_formulas": [{"formula": "Pd2Pt6In", "space_group": "P4_2/mnm", "share_of_atoms": 0.6, "formation_energy_eV_per_atom": -0.23, "structure_is_by_analogy": true}, {"formula": "Pd3In", "space_group": "I4/mmm", "share_of_atoms": 0.267, "formation_energy_eV_per_atom": -0.503, "structure_is_from": "the Materials Project"}, {"formula": "Pt3In", "space_group": "Pm-3m", "share_of_atoms": 0.133, "formation_energy_eV_per_atom": -0.433, "structure_is_from": "the Materials Project"}], "energy_above_that_mixture_meV_per_atom": -12}, "structure": {"origin_choice": 2, "cell": {"a": 5.7, "b": 7.86, "c": 16.868}, "sites": [["Pd", "16g", 0.125, 0.125, 0.4559], ["Pt", "8a", 0.125, 0.125, 0.125], ["Pt", "16g", 0.125, 0.125, 0.2887], ["In", "8b", 0.125, 0.125, 0.625]], "relaxed_in": "r²SCAN", "before_relaxation": {"source": "a guess, made by putting other elements into another crystal's structure, and relaxing or resizing it with learned potentials", "space_group": "Fddd", "origin_choice": 2, "cell": {"a": 5.739, "b": 7.796, "c": 16.92}, "sites": [["Pd", "16g", 0.125, 0.125, 0.4558], ["Pt", "8a", 0.125, 0.125, 0.125], ["Pt", "16g", 0.125, 0.125, 0.2892], ["In", "8b", 0.125, 0.125, 0.625]]}}, "notes_on_the_results": {"notes": ["The relaxed crystal is itself among the listed phases, one built by analogy with a form of Pd₂Pt₃Cd.", "No lower state came from starting with parallel or opposed spins."]}, "run_times": {"relaxation_and_ground_state": ["The learned potential PET-MAD, first guess at the structure, which DFT may not use (12 atoms): 10 s on 4 vCPUs (Intel Xeon).", "Our DFT code, r²SCAN single point, 9 runs (12 atoms): from 20 s (48 k-points, spin-polarised) to 68 s (189 k-points, spin-polarised, light settings) on 4 vCPUs (Intel Xeon), summing to 6.1 min.", "Our DFT code, r²SCAN single point, 4 runs: from 9 s (12 atoms, 495 k-points) to 42 s (24 atoms, 90 k-points, spin-polarised, light settings) on 16 vCPUs, summing to 1.8 min.", "Our DFT code, r²SCAN relaxation (12 atoms, 189 k-points, 5 steps): 10 s on 16 vCPUs (Intel Xeon).", "Our DFT code, r²SCAN single point with band energies (12 atoms, 256 k-points, bands at 188 k-points): 35 s on 16 vCPUs (Intel Xeon).", "Our DFT code, r²SCAN single point with density of states (12 atoms, 96 k-points, 768-point k-mesh for the density of states): 14 s on 16 vCPUs (Intel Xeon).", "Our DFT code, r²SCAN+SOC single point with density of states (12 atoms, 96 k-points, 768-point k-mesh for the density of states): 53 s on 16 vCPUs (Intel Xeon).", "Together these used 84 vCPU-minutes."]}}